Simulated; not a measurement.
{"formula": "NaLiCd2Cl6", "space_group": "R3", "property": "relaxed structure and formation energy", "method": {"name": "r²SCAN", "program": "dft", "known_error": "On oxides and halides in our tests, it missed measured formation enthalpies by 0.07 eV per atom and volumes by 1% on average. Its competing phases and elements may have used any of our builds. Put on one zero, their energies agreed within 0.13 meV per atom in nine of ten, but about one magnetic run in fifty ended in another state."}, "notes": ["A learned potential took the relaxation's first steps, and DFT finished it. No distortion of lower symmetry was looked for, except any that an order of spins or orbitals brings, so the crystal may be unstable against one.", "The hull is built from a list of measured and predicted phases of these elements, in the same method. Most of those were relaxed by a learned potential and then loosely by DFT, which in a few left the potential's cell as it was.", "A label such as Cd1 counts that element's sites, in the structure's order.", "The formation energy is relative to bcc Na, bcc Li, hcp Cd and Cl₂ molecules.", "Our list of phases has no other structure of this formula, so none was compared.", "The gap of a halide in r²SCAN is typically 25 to 35% too narrow, by our tests."], "values": {"formation_energy_eV_per_atom": -1.641, "energy_above_hull_meV_per_atom": 22, "cohesive_energy_eV_per_atom": 2.9, "band_gap_eV": 3.77, "gap_is_direct": false, "least_direct_gap_eV": 3.78, "density_g_per_cm3": 3.36, "volume_Å3_per_atom": 23.09, "magnetic_order": "none", "dimensions_of_bonding": 3, "is_polar": true, "nearest_neighbours_Å": {"Li–Cl": 2.58, "Cd–Cl": 2.59, "Na–Cl": 2.69}, "neighbours": {"Na": "6 Cl (3 at 2.69 and 3 at 2.83 Å) [NaCl₆ octahedron, angles 81 to 102°]", "Li": "6 Cl (3 at 2.58 and 3 at 2.63 Å) [LiCl₆ octahedron, angles 82 to 99°]", "Cd1": "6 Cl (3 at 2.60 and 3 at 2.71 Å) [CdCl₆ octahedron, angles 79 to 99°]", "Cd2": "6 Cl (3 at 2.59 and 3 at 2.71 Å) [CdCl₆ octahedron, angles 84 to 98°]", "Cl1": "1 Li at 2.58 Å, 2 Cd at 2.60 and 2.71 Å and 1 Na at 2.83 Å", "Cl2": "2 Cd at 2.59 and 2.71 Å, 1 Li at 2.63 Å and 1 Na at 2.69 Å"}, "shortest_distances_of_other_pairs_Å": {"Li–Cd": 3.53, "Na–Cd": 3.56}, "lowest_mixture_of_other_formulas": [{"formula": "CdCl2", "space_group": "R-3m", "share_of_atoms": 0.4, "formation_energy_eV_per_atom": -1.378, "structure_is_from": "the Materials Project"}, {"formula": "Li2CdCl4", "space_group": "Imma", "share_of_atoms": 0.35, "formation_energy_eV_per_atom": -1.774, "structure_is_from": "the Materials Project"}, {"formula": "Na6CdCl8", "space_group": "Fm-3m", "share_of_atoms": 0.25, "formation_energy_eV_per_atom": -1.96, "structure_is_from": "the Materials Project"}], "energy_above_that_mixture_meV_per_atom": 22}, "structure": {"cell": {"a": 6.655, "c": 18.063}, "sites": [["Na", "3a", 0, 0, 0], ["Li", "3a", 0, 0, 0.494], ["Cd", "3a", 0, 0, 0.2983], ["Cd", "3a", 0, 0, 0.8027], ["Cl", "9b", 0.016, 0.3474, 0.5626], ["Cl", "9b", 0.0162, 0.7078, 0.3997]], "relaxed_in": "r²SCAN", "before_relaxation": {"source": "a calculated one from the Alexandria database", "space_group": "R3", "cell": {"a": 6.739, "c": 18.226}, "sites": [["Na", "3a", 0, 0, 0], ["Li", "3a", 0, 0, 0.4914], ["Cd", "3a", 0, 0, 0.2952], ["Cd", "3a", 0, 0, 0.8005], ["Cl", "9b", 0.0169, 0.3482, 0.5612], ["Cl", "9b", 0.0175, 0.7112, 0.3987]]}}, "notes_on_the_results": {"notes": ["Through its 6 Cl, Na shares a face with 1 Cd, edges with 3 Cd, and corners with 6 Li and 3 Cd. Through its 6 Cl, Li shares a face with 1 Cd, edges with 3 Cd, and corners with 6 Na and 3 Cd. Through its 6 Cl, Cd1 shares a face with 1 Li, edges with 3 Na, and corners with 3 Li and 6 Cd (Cd–Cl–Cd 131 to 137°). Through its 6 Cl, Cd2 shares a face with 1 Na, edges with 3 Li, and corners with 3 Na and 6 Cd (Cd–Cl–Cd 131 to 137°).", "No moments survive from a start with parallel spins.", "The band gap is indirect, from the zone-boundary point k = (0, 0.5, 1) to Γ. The least direct gap lies at Γ. Here k is in the reciprocal axes of the conventional cell."]}, "run_times": {"relaxation_and_ground_state": ["The learned potential PET-MAD, first guess at the structure, which DFT may not use (10 atoms): 7 s on 4 vCPUs (AMD EPYC).", "r²SCAN single point, 2 runs (10 atoms): 21 s (196 k-points) and 22 s (50 k-points, spin-polarised) on 4 vCPUs (Intel Xeon).", "r²SCAN relaxation (10 atoms, 50 k-points, 5 steps): 15 s on 4 vCPUs (Intel Xeon).", "r²SCAN single point with band energies, 2 runs (10 atoms, 50 k-points): 15 s (bands at 26 k-points) and 24 s (bands at 64 k-points) on 4 vCPUs (Intel Xeon).", "Together these used 6.9 vCPU-minutes."]}}